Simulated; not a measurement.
{"formula": "AlTaO4", "space_group": "Pbcn", "property": "point defect", "of": {"defect": "O vacancy", "site": ["O", "8d", 0.2261, 0.1873, 0.081]}, "method": {"name": "DD-RSH-CAM supercell at one k-point, with the atoms held where r²SCAN left them after a search in PBEsol, and corrected for its size", "program": "VASP 6.6.1, with our DFT code for the band gap and the permittivities, and pydefect 0.10.1 for the correction", "known_error": "Seven anion vacancies' levels were 0.2 eV from measured ones on average."}, "notes": ["The remaining notes are on the crystal's structure and ground state.", "In a wide-gap oxide of Ti, V, Nb, Ta, Mo or W, the gap in r²SCAN is typically 0 to 15% below the measured edge of absorption, by our tests."], "caution": "Some of these results are doubtful; see the notes after them.", "values": {"host_band_gap_eV": 6.17, "stable_charges": [2, 1, 0], "further_charges_may_be_stable": true, "transition_levels": [{"charges": "+2/+1", "above_valence_band_eV": 4.67, "below_conduction_band_eV": 1.5}, {"charges": "+1/0", "above_valence_band_eV": 5.01, "below_conduction_band_eV": 1.16}]}, "structure": {"cell": {"a": 4.473, "b": 11.286, "c": 4.759}, "sites": [["Al", "4c", 0, 0.0651, 0.25], ["Ta", "4c", 0, 0.3319, 0.25], ["O", "8d", 0.2261, 0.1873, 0.081], ["O", "8d", 0.2329, 0.0573, 0.5771]], "relaxed_in": "r²SCAN", "starting_structure": "a measured one from the Crystallography Open Database"}, "ground_state": {"method": "r²SCAN", "program": "our DFT code", "energy_above_hull_meV_per_atom": 0, "magnetic_order": "none"}, "notes_on_the_results": {"notes": ["Charges from +2 to 0 were calculated, in a supercell of 96 atoms whose images lie 9.5 Å apart. There, at one mean-value k-point, away from Γ, VASP relaxed seven defect structures with PBEsol, and then, with r²SCAN, the best at each charge that the defect held. A relaxation stops, often at its first step in the second functional, once it is predicted to gain under 4 meV more in the first or 8 meV in the second, and that gain is counted. One that runs out of steps may have up to 50 meV left. The size correction (after Kumagai and Oba) uses a static permittivity of 17 to 46 by axis. Of two sites it is on the one that is lowest at a charge of +2, by 0.32 eV in PBEsol. Its other charges were started only there, and on another site its levels may differ.", "VASP then ran DD-RSH-CAM on three of the defect's structures and on the perfect cell, with the atoms held. Those are the states that were stable in r²SCAN or might become so, and the hybrid hasn't tested any other charge. The valence-band top is the perfect cell's highest level, moved by r²SCAN's step from its k-point to the true top, and the gap of 6.2 eV is DD-RSH-CAM's by our DFT code. These values leave out spin–orbit coupling, which narrows the ground state's gap by 0.02 eV. DD-RSH-CAM's share of exact exchange falls from 100% at short range to 22% at long range, which is the inverse of the crystal's electronic permittivity, and is half way between at 0.3 Å. Where a band edge is made of d levels whose shell isn't full, DD-RSH-CAM's gap can be far too wide: by 1 to 3 eV in the monoxides from MnO to NiO (Liu et al., 2020, J. Phys.: Condens. Matter 32, 015502). In our tests it is 0.7 eV too wide in TiO₂, whose shell is empty, and in LiCoO₂, whose cobalt has no moment, it is 6.5 eV where HSE06 gives 4.2.", "As the Fermi level rises through the gap, the defect's charge goes from +2 to +1, then 0. (+2/+1) lies 4.67 eV above the valence-band top and 1.50 eV below the conduction-band bottom. (+1/0) lies 5.01 eV above the valence-band top and 1.16 eV below the conduction-band bottom. No negative state was found to be stable in the gap.", "Counting from the valence-band top, the study from r²SCAN's energies, in HSE06's gap of 5.0 eV, has (+2/+1) at 3.78 eV; (+1/0) at 4.11 eV. That puts (+2/+1) 1.18 eV and (+1/0) 0.84 eV below HSE06's conduction-band bottom.", "At a charge of +2, its nearest Al (at first 1.89 Å away) moves about 0.25 Å outwards, and its 2 nearest Ta (at first 2.01 to 2.08 Å away) move about 0.3 Å outwards. At a charge of +1, with one unpaired electron and 51% of the atoms' spin on two Ta, its nearest Al (at first 1.89 Å away) moves about 0.1 Å outwards, and its 2 nearest Ta (at first 2.01 to 2.08 Å away) move about 0.15 Å outwards. At a charge of 0, its nearest Al (at first 1.89 Å away) moves about 0.05 Å inwards, and its 2 nearest Ta (at first 2.01 to 2.08 Å away) move by under 0.05 Å on average.", "No run was made at a negative charge, since the search stops where PBEsol shows no level of the defect's own for more electrons, so such a state isn't ruled out."]}, "run_times": {"this_property": ["Our DFT code, r²SCAN DFPT permittivity and Born charges with their ground state (24 atoms, 40 k-points, further k-points of its own for the field's response): 11 s on 16 vCPUs (AMD EPYC).", "Our DFT code, RPA@r²SCAN dielectric matrix at one q-point with its ground state (24 atoms, 4 k-points, 1,002 empty bands, 150 eV screening cutoff): 25 s on 16 vCPUs (AMD EPYC).", "Our DFT code, DD-RSH-CAM single point (24 atoms, 30 k-points): 66 s on 16 vCPUs (AMD EPYC).", "Our DFT code, DD-RSH-CAM's screened stand-in single point with band energies (24 atoms, 30 k-points, bands at 3 k-points): 82 s on 16 vCPUs (AMD EPYC).", "Our DFT code, r²SCAN single point (24 atoms, 40 k-points): 12 s on 4 vCPUs (Intel Xeon Platinum 8259CL).", "Our DFT code, HSE06 single point with band energies (24 atoms, 30 k-points, bands at 3 k-points): 61 s on 16 vCPUs (AMD EPYC).", "Our DFT code, r²SCAN single point with band energies (24 atoms, 108 k-points, bands at 4 k-points): 14 s on 4 vCPUs (AMD EPYC).", "Our DFT code, r²SCAN DFPT Γ-point phonons, permittivity and Born charges with their ground state (24 atoms, 40 k-points, further k-points of its own for the field's response): 39 s on 16 vCPUs (AMD EPYC).", "pydefect, finite-size charge corrections, 9 runs: 2 to 3 s each on 4 vCPUs (AMD EPYC), summing to 22 s.", "Its runs, timed or not, include those on the perfect crystal, and the semilocal search for the defect's structures."]}}